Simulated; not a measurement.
{"material": "amorphous Si₇₄Al₂₆ oxide", "nominal_atomic_percent": {"Al": 9.06, "O": 65.16, "Si": 25.78}, "how_its_cells_were_made": "The learned potential PET-MAD-S 1.6 cooled 6 melts of about 100 atoms (starting temperature 4300 to 4500 K) at 94 to 99 K/ps, with its pressure corrected to DFT's, to 45% of their starting temperature, and then to 300 K in a few ps. VASP, in r²SCAN+rVV10 without spin, then relaxed each glass's atoms and volume at 0 K. Springs kept the hot anions from pairing. So fast a quench leaves more disorder than a real glass has, and the composition may really crystallise or unmix.", "cell": "Number 5 of 6. One cell's values scatter about the glass's.", "atoms_in_the_cell": {"Al": 10, "O": 67, "Si": 26}, "structure": {"method": "A learned potential's quench, last relaxed in r²SCAN+rVV10 by our DFT code.", "cubic_cell_side_angstrom": 11.386, "positions_angstrom": {"Al": [[10.82, 10.03, 0.92], [9.33, 6.77, 3.95], [7.59, 4.64, 3.64], [6.79, 0.37, 6.06], [3.95, 0.37, 9.93], [7.76, 2.79, 1.01], [2.03, 10.08, 8.98], [0.41, 2.58, 5.95], [2.05, 9.91, 4.68], [6.63, 1.84, 8.92]], "O": [[10.3, 7.83, 9.36], [10.68, 5.46, 6.96], [6.51, 1.72, 0.47], [3.17, 11.38, 8.31], [1.33, 2.75, 4.56], [7.53, 0.95, 7.6], [7.66, 0.65, 9.92], [0.13, 8.47, 1.16], [10.27, 4.38, 1.52], [2.31, 5.7, 0.14], [7.6, 10.34, 5.56], [7.34, 9.37, 3.11], [1.03, 1.95, 9.04], [8.69, 5.59, 9.35], [8.17, 4.47, 7.11], [1.52, 6.79, 6.57], [0.04, 2.19, 2.42], [6.01, 5.03, 4.09], [1.58, 4.25, 2.29], [3.22, 8.72, 5.69], [6.23, 5.67, 8.47], [1.56, 4.11, 6.69], [3.62, 4.09, 4.75], [7.4, 10.52, 0.79], [7.8, 4.45, 0.56], [2.31, 8.57, 8.27], [8.1, 8.2, 10.15], [2.7, 1.31, 11.0], [6.84, 1.79, 5.07], [3.77, 6.03, 9.37], [2.67, 3.67, 10.02], [0.77, 11.2, 0.81], [9.67, 10.33, 2.18], [5.12, 0.17, 6.52], [9.51, 6.52, 0.24], [0.5, 1.07, 6.73], [9.96, 1.15, 8.6], [5.16, 1.18, 3.11], [4.67, 7.17, 7.09], [10.18, 3.11, 6.0], [4.11, 4.59, 7.25], [8.4, 5.9, 2.6], [7.32, 3.04, 2.81], [3.32, 2.18, 6.63], [10.87, 7.2, 3.45], [4.89, 1.59, 8.76], [3.43, 11.1, 1.63], [5.37, 11.11, 10.61], [2.74, 1.96, 2.54], [5.82, 8.52, 5.07], [8.86, 10.08, 8.42], [8.98, 5.11, 4.79], [9.95, 10.15, 10.79], [1.34, 9.18, 3.35], [1.03, 9.53, 6.09], [2.79, 10.34, 10.57], [0.48, 10.75, 8.83], [7.73, 0.57, 2.9], [7.19, 3.37, 9.26], [1.85, 6.85, 2.41], [0.46, 2.9, 11.37], [9.34, 2.08, 0.74], [4.03, 6.63, 4.56], [3.04, 11.27, 4.26], [8.37, 7.81, 4.91], [3.94, 5.25, 2.34], [1.21, 5.54, 8.94]], "Si": [[7.33, 9.01, 4.7], [7.55, 4.77, 8.58], [4.54, 7.74, 5.58], [2.42, 5.52, 1.77], [8.65, 0.26, 8.62], [3.17, 3.75, 6.26], [1.44, 2.8, 2.98], [6.71, 0.24, 11.28], [1.65, 2.49, 10.4], [0.65, 7.94, 2.59], [2.29, 11.21, 0.5], [8.11, 10.51, 2.26], [1.9, 8.37, 6.75], [9.38, 9.18, 9.69], [10.69, 2.84, 1.14], [2.47, 5.29, 9.98], [3.61, 0.66, 2.97], [0.15, 0.81, 8.27], [6.68, 1.62, 3.49], [4.7, 5.88, 8.05], [4.44, 5.23, 3.89], [9.0, 5.32, 1.16], [9.13, 6.93, 10.11], [4.1, 0.98, 7.38], [9.52, 4.53, 6.25], [0.87, 5.53, 7.35]]}}, "density": {"method": "The volume that VASP's r²SCAN+rVV10 gave after the learned potential's quench.", "known_error": "It was 4% from the measured density (root mean square) in 45 oxide glasses and dense films.", "g_per_cm3": 2.33}, "thermal_conductivity": {"method": "Calculated by the harmonic theory of Allen and Feldman, in r²SCAN+rVV10 without spin, by our plane-wave PAW DFT code. That relaxed the cell's atoms again at its volume, to 0.003 eV/Å, and found its force constants by perturbation theory, at 500 eV and Γ. They were interpolated to 4×4×4 wavevectors, with the long-ranged forces of the Born charges. A mode's diffusivity sums its couplings to the others by the heat flux, and we gave that sum's delta function a Gaussian's standard deviation of 1.5 meV, which is four spacings of the lower half of the modes. The modes have Bose–Einstein statistics, and the structure is frozen at every temperature. Anharmonicity, the long free paths of sound waves, any electrons' heat and a film's interfaces are left out.", "known_error": "It usually reads low, and it failed its check on films. For about 55 bulk oxide glasses at room temperature, it gave a median 0.8 of the measured value, and 0.65 to 1.1 for eight in ten. About a quarter of those were measured as diffusivities, which we multiplied by our own heat capacities. For 19 oxide and nitride films the median was 0.8 too, but that range was 0.5 to 1.6, and it predicted the changes between one laboratory's films no better than assuming none. In–Zn and In–Ga–Zn oxides read 0.45 to 0.75, and no oxide of Hf or Zr could be checked. Other temperatures are nearly unchecked, and the cold values can be much lower still, as Si₃N₄'s was at 100 K.", "at_300_k_w_per_m_k": 0.93, "along_x_y_and_z_at_300_k_w_per_m_k": [0.992, 0.904, 0.895], "by_temperature_w_per_m_k": {"100 K": 0.457, "150 K": 0.639, "200 K": 0.767, "250 K": 0.86, "300 K": 0.93, "400 K": 1.03, "500 K": 1.09, "600 K": 1.13}}, "dielectric_response": {"method": "Perturbation theory in r²SCAN+rVV10 by our DFT code, on a shifted 2×2×2 mesh, with the ions' part from the harmonic modes at Γ. One soft mode can dominate that part in a cell.", "known_error": "These weren't themselves checked against measurements. In 356 oxide cells both constants were a median 2% above those of a method in VASP, whose static constant erred by about 25% against measured oxides. That one was 1.6 to 1.8 times too high for five of nine films with much La or Zr, and only 0.4 to 0.6 of the four highest measured constants, those of Nb₂O₅, SrTa₂O₆, LaLuO₃ and a bismuth borate.", "electronic_dielectric_constant": 2.24, "static_dielectric_constant": 4.32, "mean_born_charges_e": {"Al": 2.64, "O": -1.62, "Si": 3.17}}, "run_times": ["r²SCAN+rVV10 relaxation, perturbation theory with a field and Allen–Feldman sums in our DFT code (103 atoms): 451 s on 16 vCPUs (AMD EPYC)."]}